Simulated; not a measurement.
{"material": "amorphous SiO₂/largely crystalline HfO₂ with an oxide layer of 50% B and 50% P", "family": "dipole layers between amorphous silica and largely crystalline hafnia", "design": {"dopant": "P", "codopant": "B", "share": 50}, "added_cations_1e14_per_cm2": {"B": 3.63, "P": 3.63}, "method": "Learned potentials made this structure. NEP89 quenched the two films, and PET-MAD relaxed them, and then, with every mass set to 25 u, melted the middle of the stack at 5000 K, held it at 3200 K for 4.5 ps, cooled it to 1400 K in 9 ps and then to 100 K, and relaxed it. r²SCAN at 500 eV (PAW, Γ point, dipole correction) then relaxed it for up to 12 steps, towards 0.12 eV/Å. Atoms tagged 0 stayed where the potentials put them, and those tagged 2 moved as one body. The undoped stacks' and crystalline oxides' values were calculated beforehand in the DFT code, with the same PAW files. A threshold shift is the vacuum step of a blank, which is the same stack with a layer of HfO₂, less this stack's. In trials with P alone, no chain of bonds joined the silica to the hafnia in 3 of 16 cells. The shift of such a cell is that of two separate faces with the oxide between them, and not of a bonded gate stack.", "check_against_measurements": "This method missed its check: for six elements, differences between mean shifts were 0.32 V off, where 0.25 was allowed and predicting no change gives 0.44. That supports a large change's direction, and not its size. The other quantities are unchecked. No measured shift was compared for B. No measured shift was compared for P.", "limits": "There is no silicon channel, gate metal or fixed charge, and the layer was put at the interface by hand. The potentials have no explicit long-range electrostatics. PET-MAD's energies favour large dipoles more than r²SCAN's do, so it probably exaggerates differences between layers. The slab's free faces can set its gap. The melt's height is fixed by an assumed volume for each oxide, which the added thickness mostly repeats.", "note": "This is one small glass. Its step scatters from glass to glass by 0.6 to 1.2 V, depending on the layer, so only the mean of many is a prediction. A state's shares are as the DFT code divides it among the atoms, and another division would give other shares.", "zero_of_the_shifts": "The blank only adds HfO₂ to HfO₂, which should shift nothing, yet its vacuum step lies 0.26 ± 0.05 V from that of the stack with no layer, for an unknown cause. So the zero of these shifts is unsure by about that much, and those from the blank were mostly more negative than the measured ones.", "threshold_shift_of_all_cells_V": {"mean": -0.343, "standard_error": 0.113, "cells": 126, "mean_from_the_stack_with_no_layer": -0.078}, "r2SCAN": {"vacuum_step_hafnia_less_silica_eV": -1.27, "slab_gap_eV": 4.201, "highest_filled_state_shares": {"O": 0.95, "Si": 0.0, "Hf": 0.05, "B": 0.0, "P": 0.0}, "lowest_empty_state_shares": {"O": 0.37, "Si": 0.0, "Hf": 0.62, "B": 0.0, "P": 0.0}, "threshold_shift_V": -0.274, "largest_force_left_eV_per_angstrom": 0.112, "dopants": {"B": {"effective_coordination_number": 2.99, "oxygen_bond_angstrom": 1.369, "share_of_its_oxygens_on_Si": 0.64, "share_of_its_oxygens_on_Hf": 0.18}, "P": {"effective_coordination_number": 3.94, "oxygen_bond_angstrom": 1.53, "share_of_its_oxygens_on_Si": 0.07, "share_of_its_oxygens_on_Hf": 0.8}}, "Si_O_Si_bridges": 42, "oxygens_on_one_Si": 12, "O_O_bonds": 0}, "structure_from_the_learned_potentials": {"cell_angstrom": [10.5, 10.5, 30.0], "elements": "O Si Si Si O O O Si O O O O O O O Si O O Si Si O O Si O O Si O O Si O Si O Si O Si O O O Si O O O O O Si Si O O O Si O O O O Si O O Si O O O O O Si O Si O Si Si Si O O O O O Hf O Hf O O Hf Hf Hf Hf Hf O O O Hf O O O O Hf O Hf O O O O O O O O O O O O O Hf O Hf Hf O Hf Hf O O O O Hf Hf O O O Hf O O Hf O Hf Hf Hf O O O Hf O O O O Hf O O B O O P O O O O O P O O P B P O O O O B O B O O", "tags": "111010100110101011000100100011101000011111101111011010101000010100111010111121111111212121222221221212221222122122211111211122211122221122122121111111111111111111111111", "positions_angstrom": [[10.278, 4.22, 16.623], [7.234, 9.347, 10.662], [3.229, 6.874, 10.921], [6.634, 8.382, 7.712], [6.008, 9.63, 11.707], [3.826, 2.789, 9.027], [9.276, 10.16, 13.326], [9.465, 2.589, 8.479], [0.504, 2.255, 8.016], [8.488, 4.852, 13.617], [2.185, 7.328, 9.741], [0.215, 10.23, 7.973], [8.126, 8.118, 11.198], [9.564, 5.928, 6.292], [8.127, 0.172, 10.572], [0.152, 10.073, 6.338], [1.41, 3.294, 11.012], [6.199, 1.984, 10.638], [8.408, 1.641, 6.043], [4.251, 2.934, 7.487], [5.741, 6.997, 7.714], [4.67, 9.115, 13.952], [5.97, 5.375, 7.634], [7.142, 5.053, 6.571], [6.683, 5.525, 11.846], [5.689, 0.572, 6.305], [8.088, 7.968, 7.168], [10.138, 7.206, 8.603], [1.77, 1.768, 11.382], [2.626, 5.547, 11.621], [5.711, 5.231, 10.562], [8.391, 1.663, 7.678], [4.594, 2.529, 10.507], [6.766, 9.087, 9.154], [2.854, 0.858, 6.35], [1.548, 0.157, 5.678], [4.211, 0.313, 5.635], [1.279, 0.806, 10.18], [0.57, 7.11, 9.886], [6.206, 3.649, 13.704], [4.724, 6.535, 10.366], [1.097, 6.32, 17.09], [4.766, 4.026, 11.057], [4.683, 4.481, 7.188], [9.806, 5.745, 13.554], [3.593, 7.914, 13.642], [6.499, 6.027, 14.706], [8.95, 2.512, 10.01], [3.076, 2.492, 6.425], [7.847, 1.717, 10.909], [0.307, 5.597, 10.434], [6.43, 4.784, 9.07], [0.485, 4.843, 12.943], [9.149, 4.119, 8.083], [6.898, 5.076, 13.418], [2.651, 0.53, 7.961], [3.188, 8.017, 12.081], [9.586, 7.378, 7.069], [9.504, 0.503, 5.644], [8.792, 3.213, 5.644], [6.974, 1.133, 5.454], [3.443, 1.724, 11.4], [6.045, 9.573, 6.799], [6.022, 9.75, 13.336], [5.433, 1.809, 7.341], [8.686, 4.574, 6.589], [0.778, 1.347, 12.61], [9.748, 1.242, 13.248], [1.212, 4.795, 11.504], [1.196, 0.878, 8.594], [8.502, 1.953, 12.403], [10.424, 8.464, 6.172], [8.29, 2.668, 20.948], [0.552, 10.017, 15.487], [1.444, 3.066, 20.781], [7.048, 8.987, 20.461], [10.184, 1.316, 22.731], [3.257, 3.822, 20.413], [1.939, 9.818, 17.492], [8.168, 4.808, 19.667], [6.251, 2.322, 15.088], [8.765, 6.655, 19.164], [10.203, 10.275, 19.248], [3.565, 8.763, 16.46], [6.684, 5.095, 24.119], [4.932, 8.118, 20.761], [4.936, 9.047, 24.484], [6.778, 7.385, 18.975], [4.936, 7.679, 23.013], [3.351, 7.983, 18.551], [3.18, 3.845, 22.533], [6.684, 6.563, 22.725], [10.188, 3.844, 22.536], [10.184, 5.094, 24.122], [3.182, 1.316, 22.728], [9.696, 2.279, 16.688], [4.932, 3.798, 24.484], [1.437, 9.044, 24.485], [5.221, 5.307, 20.714], [10.183, 6.564, 22.729], [4.912, 2.669, 20.867], [1.436, 3.797, 24.496], [1.434, 0.987, 24.546], [8.434, 0.99, 24.545], [2.994, 0.152, 15.495], [8.431, 6.242, 24.543], [6.691, 3.843, 22.536], [4.935, 0.988, 24.538], [3.014, 5.551, 19.419], [4.935, 2.429, 23.012], [6.692, 9.092, 22.53], [9.979, 3.568, 20.233], [1.434, 7.679, 23.011], [1.433, 6.24, 24.543], [8.435, 7.681, 23.011], [1.448, 6.855, 19.049], [6.141, 0.724, 13.978], [2.569, 8.066, 14.868], [4.986, 10.163, 17.062], [1.392, 10.462, 20.26], [10.184, 10.341, 24.116], [2.95, 9.336, 20.437], [6.594, 10.215, 18.925], [10.278, 8.198, 18.926], [3.186, 6.564, 22.729], [6.687, 10.344, 24.115], [10.186, 9.093, 22.529], [9.577, 0.104, 17.255], [6.593, 3.803, 20.464], [8.379, 7.583, 20.925], [1.434, 2.432, 23.02], [8.436, 2.433, 23.018], [3.184, 10.34, 24.115], [8.44, 3.798, 24.495], [0.066, 5.502, 19.615], [1.777, 7.748, 20.823], [3.183, 5.093, 24.12], [6.688, 1.315, 22.726], [7.722, 2.429, 16.321], [4.936, 6.241, 24.546], [8.438, 9.047, 24.486], [4.895, 6.669, 19.325], [3.184, 9.092, 22.528], [9.506, 7.14, 12.829], [9.369, 7.846, 11.669], [10.499, 8.169, 10.969], [9.962, 2.166, 18.818], [5.301, 0.264, 18.413], [4.904, 7.194, 16.16], [5.611, 4.216, 18.413], [10.296, 6.187, 15.036], [3.424, 2.965, 18.486], [4.728, 3.033, 16.295], [1.713, 0.28, 16.278], [8.651, 10.161, 20.354], [1.248, 1.665, 16.644], [4.772, 3.081, 17.811], [8.509, 9.412, 14.188], [10.306, 5.744, 16.505], [4.416, 6.529, 13.884], [4.2, 0.15, 19.45], [8.851, 9.204, 15.496], [9.77, 1.864, 14.72], [5.277, 6.585, 14.98], [5.65, 1.802, 18.231], [9.828, 9.906, 16.099], [9.06, 6.319, 17.174], [7.305, 8.89, 13.829]]}, "structure_after_r2SCAN": {"cell_angstrom": [10.5, 10.5, 30.0], "elements": "O Si Si Si O O O Si O O O O O O O Si O O Si Si O O Si O O Si O O Si O Si O Si O Si O O O Si O O O O O Si Si O O O Si O O O O Si O O Si O O O O O Si O Si O Si Si Si O O O O O Hf O Hf O O Hf Hf Hf Hf Hf O O O Hf O O O O Hf O Hf O O O O O O O O O O O O O Hf O Hf Hf O Hf Hf O O O O Hf Hf O O O Hf O O Hf O Hf Hf Hf O O O Hf O O O O Hf O O B O O P O O O O O P O O P B P O O O O B O B O O", "tags": "111010100110101011000100100011101000011111101111011010101000010100111010111121111111212121222221221212221222122122211111211122211122221122122121111111111111111111111111", "positions_angstrom": [[10.514, 4.212, 16.448], [7.294, 9.31, 10.64], [3.275, 6.821, 10.889], [6.634, 8.382, 7.712], [6.078, 9.533, 11.709], [3.826, 2.789, 9.027], [9.34, 10.093, 13.196], [9.465, 2.589, 8.479], [0.504, 2.255, 8.016], [8.586, 4.861, 13.66], [2.262, 7.295, 9.689], [0.215, 10.23, 7.973], [8.232, 8.089, 11.102], [9.564, 5.928, 6.292], [8.163, 0.15, 10.548], [0.152, 10.073, 6.338], [1.449, 3.231, 10.882], [6.214, 1.937, 10.608], [8.408, 1.641, 6.043], [4.251, 2.934, 7.487], [5.741, 6.997, 7.714], [4.809, 8.948, 13.978], [5.97, 5.375, 7.634], [7.142, 5.053, 6.571], [6.77, 5.501, 11.835], [5.689, 0.572, 6.305], [8.088, 7.968, 7.168], [10.138, 7.206, 8.603], [1.812, 1.731, 11.34], [2.667, 5.478, 11.544], [5.768, 5.207, 10.573], [8.391, 1.663, 7.678], [4.62, 2.512, 10.493], [6.766, 9.087, 9.154], [2.854, 0.858, 6.35], [1.548, 0.157, 5.678], [4.211, 0.313, 5.635], [1.309, 0.744, 10.168], [0.643, 7.08, 9.826], [6.356, 3.576, 13.612], [4.783, 6.506, 10.38], [1.401, 6.258, 16.955], [4.833, 3.995, 11.067], [4.683, 4.481, 7.188], [9.917, 5.719, 13.484], [3.668, 7.796, 13.635], [6.556, 5.946, 14.702], [8.957, 2.506, 10.007], [3.076, 2.492, 6.425], [7.857, 1.688, 10.886], [0.383, 5.548, 10.305], [6.43, 4.784, 9.07], [0.494, 4.751, 12.791], [9.149, 4.119, 8.083], [6.999, 5.037, 13.404], [2.651, 0.53, 7.961], [3.246, 7.924, 12.086], [9.586, 7.378, 7.069], [9.504, 0.503, 5.644], [8.792, 3.213, 5.644], [6.974, 1.133, 5.454], [3.478, 1.701, 11.386], [6.045, 9.573, 6.799], [6.135, 9.628, 13.334], [5.433, 1.809, 7.341], [8.686, 4.574, 6.589], [0.82, 1.338, 12.566], [9.788, 1.182, 13.165], [1.256, 4.728, 11.38], [1.196, 0.878, 8.594], [8.517, 1.914, 12.378], [10.424, 8.464, 6.172], [8.638, 2.709, 20.78], [0.726, 10.034, 15.263], [1.801, 3.104, 20.615], [7.368, 8.998, 20.278], [10.541, 1.36, 22.556], [3.606, 3.87, 20.244], [2.118, 9.897, 17.275], [8.525, 4.804, 19.452], [6.497, 2.251, 14.988], [9.076, 6.672, 18.992], [10.532, 10.29, 19.043], [3.76, 8.816, 16.331], [7.041, 5.139, 23.944], [5.267, 8.15, 20.564], [5.292, 9.091, 24.309], [7.116, 7.384, 18.79], [5.292, 7.723, 22.838], [3.59, 8.074, 18.409], [3.536, 3.888, 22.358], [7.041, 6.606, 22.55], [10.544, 3.888, 22.361], [10.54, 5.137, 23.947], [3.539, 1.359, 22.553], [9.889, 2.293, 16.582], [5.288, 3.841, 24.309], [1.793, 9.087, 24.31], [5.584, 5.368, 20.496], [10.54, 6.607, 22.554], [5.267, 2.718, 20.699], [1.793, 3.84, 24.321], [1.79, 1.03, 24.371], [8.791, 1.034, 24.37], [3.169, 0.155, 15.245], [8.787, 6.285, 24.368], [7.048, 3.886, 22.361], [5.292, 1.032, 24.363], [3.356, 5.595, 19.243], [5.291, 2.472, 22.837], [7.048, 9.136, 22.355], [10.33, 3.59, 20.068], [1.79, 7.722, 22.835], [1.79, 6.284, 24.368], [8.791, 7.724, 22.836], [1.755, 6.872, 18.904], [6.268, 0.6, 13.959], [2.664, 8.026, 14.859], [5.192, 10.252, 16.857], [1.712, 10.458, 20.068], [10.541, 10.384, 23.941], [3.272, 9.353, 20.279], [6.834, 10.14, 18.691], [10.605, 8.204, 18.748], [3.542, 6.608, 22.554], [7.043, 10.387, 23.94], [10.543, 9.136, 22.354], [9.815, 0.117, 17.086], [6.944, 3.849, 20.289], [8.703, 7.606, 20.751], [1.79, 2.475, 22.845], [8.793, 2.476, 22.842], [3.54, 10.384, 23.94], [8.796, 3.842, 24.319], [0.396, 5.53, 19.498], [2.1, 7.766, 20.675], [3.54, 5.136, 23.945], [7.044, 1.358, 22.55], [7.908, 2.469, 16.281], [5.292, 6.284, 24.371], [8.794, 9.09, 24.311], [5.211, 6.712, 19.098], [3.54, 9.136, 22.353], [9.558, 7.1, 12.766], [9.459, 7.812, 11.609], [10.619, 8.116, 10.951], [10.301, 2.158, 18.668], [5.566, 0.278, 18.224], [5.007, 7.116, 16.185], [5.933, 4.23, 18.222], [10.605, 6.179, 14.879], [3.74, 2.99, 18.346], [4.998, 3.003, 16.153], [1.892, 0.315, 16.021], [8.951, 10.178, 20.11], [1.442, 1.708, 16.349], [5.084, 3.088, 17.666], [8.636, 9.331, 14.102], [10.603, 5.733, 16.352], [4.448, 6.397, 13.921], [4.469, 0.184, 19.263], [9.035, 9.171, 15.396], [9.793, 1.769, 14.64], [5.336, 6.483, 15.0], [5.954, 1.807, 18.1], [10.026, 9.919, 15.924], [9.369, 6.338, 17.008], [7.432, 8.775, 13.793]]}, "run_times": ["melt and quench of 2 cells with the learned potential PET-MAD, 64 runs (168 atoms): 2,124 to 6,098 s each on 4 vCPUs (AMD EPYC, Intel Xeon).", "r²SCAN relaxation, 128 runs (168 atoms): 118 to 1,279 s each on 16 vCPUs (AMD EPYC, Intel Xeon).", "HSE06 single point, 4 runs (168 atoms): 417 to 1,063 s each on 16 vCPUs (AMD EPYC, Intel Xeon)."]}